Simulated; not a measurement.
{"formula": "SrPuO4", "space_group": "C2/m", "property": "infrared spectrum", "method": {"name": "r²SCAN, from the harmonic vibrations at Γ and the Born charges, with those charges from Berry phases, and with the electronic permittivity in HSE06", "program": "dft", "known_error": "In our tests of r²SCAN on 200 measured infrared and Raman lines of 41 crystals, half of the frequencies were within 1.6% and nine in ten within 7%, soft ones worst, but no intensity was compared with a measurement; none of those tests was on a magnet."}, "notes": ["In our tests HSE06's electronic permittivity was 5% below the measured one in MnO, and 7 to 25% below PBEsol+U's in four oxides.", "By symmetry, the optical modes are 4Ag + 2Bg, seen in Raman spectra alone; and 3Au + 6Bu, seen in infrared spectra alone.", "Only a few kinds of bond are examined in naming a mode's motion, so it may also stretch others.", "The lines are at their harmonic, transverse frequencies. Stability away from Γ wasn't calculated. Intensities are areas, averaged over directions and for a mole of the formula as it's written. A relative one has the largest as 100, and is null where symmetry forbids the line. Brackets give the direction of the field that is absorbed. Only the main shares of the kinetic energy are given.", "The values leave out spin–orbit coupling.", "The remaining notes are on the crystal's structure and ground state.", "A partly filled 5f shell has several states in r²SCAN, and a calculation can end in one that is up to 0.1 eV per atom above the lowest, with another gap and another ranking of the magnetic orders. An order of the 5f electrons can distort a crystal far more here than it really does: in our tests it strained a cubic one by 3.5%.", "r²SCAN puts the filled 5f levels of plutonium too high and the empty ones too low, so the real gap may be much wider than r²SCAN's, as it was by 1.5 to 2 eV in our tests of three dioxides.", "r²SCAN can choose the wrong magnetic order, or give one to a crystal that really has none."], "caution": "Some of these results are doubtful; see the notes after them.", "structure": {"cell": {"a": 7.053, "b": 3.824, "c": 6.489, "beta": 111.03}, "sites": [["Sr", "2a", 0, 0, 0], ["Pu", "2d", 0, 0.5, 0.5], ["O", "4i", 0.1384, 0, 0.4263], ["O", "4i", 0.3852, 0, 0.1794]], "relaxed_in": "r²SCAN", "starting_structure": "a calculated one from the Materials Project"}, "values": {"infrared_active_lines": 9, "strongest_line_cm-1": 312, "its_intensity_km_per_mol": 1924, "total_intensity_km_per_mol": 4784, "highest_polar_longitudinal_frequency_cm-1": 742, "lines": [{"frequency_cm-1": 131, "symmetry": "Bu (⊥ b)", "relative_intensity": 0, "raman_active": false, "kinetic_energy": "Sr 72%, Pu 26%"}, {"frequency_cm-1": 134, "symmetry": "Au (∥ b)", "relative_intensity": 0, "raman_active": false, "kinetic_energy": "Sr 71%, Pu 27%"}, {"frequency_cm-1": 182, "symmetry": "Bu (⊥ b)", "relative_intensity": 13, "raman_active": false, "kinetic_energy": "Sr 77%"}, {"frequency_cm-1": 311, "symmetry": "Ag", "relative_intensity": null, "raman_active": true, "kinetic_energy": "O 100%"}, {"frequency_cm-1": 312, "symmetry": "Au (∥ b)", "relative_intensity": 100, "raman_active": false, "kinetic_energy": "O 85%", "motion": "stretches Pu–O"}, {"frequency_cm-1": 335, "symmetry": "Bg", "relative_intensity": null, "raman_active": true, "kinetic_energy": "O 100%"}, {"frequency_cm-1": 342, "symmetry": "Bu (⊥ b)", "relative_intensity": 28, "raman_active": false, "kinetic_energy": "O 86%"}, {"frequency_cm-1": 348, "symmetry": "Ag", "relative_intensity": null, "raman_active": true, "kinetic_energy": "O 100%"}, {"frequency_cm-1": 355, "symmetry": "Bu (⊥ b)", "relative_intensity": 10, "raman_active": false, "kinetic_energy": "O 89%"}, {"frequency_cm-1": 379, "symmetry": "Au (∥ b)", "relative_intensity": 3, "raman_active": false, "kinetic_energy": "O 97%"}, {"frequency_cm-1": 383, "symmetry": "Bu (⊥ b)", "relative_intensity": 8, "raman_active": false, "kinetic_energy": "O 97%"}, {"frequency_cm-1": 478, "symmetry": "Bg", "relative_intensity": null, "raman_active": true, "kinetic_energy": "O 100%", "motion": "stretches Pu–O"}, {"frequency_cm-1": 502, "symmetry": "Ag", "relative_intensity": null, "raman_active": true, "kinetic_energy": "O 100%"}, {"frequency_cm-1": 566, "symmetry": "Bu (⊥ b)", "relative_intensity": 84, "raman_active": false, "kinetic_energy": "O 86%", "motion": "stretches Pu–O"}, {"frequency_cm-1": 653, "symmetry": "Ag", "relative_intensity": null, "raman_active": true, "kinetic_energy": "O 100%", "motion": "stretches Pu–O"}]}, "ground_state": {"method": "r²SCAN", "program": "dft", "energy_above_hull_meV_per_atom": 68, "magnetic_order": "ferromagnetic", "kind_of_order_is_decided_in_this_method": false}, "notes_on_the_results": {"notes": ["The second strongest line, at 566 cm⁻¹, is 84% as strong as the strongest, so a small error could make them change places.", "The Born charges, as means over directions and each element's atoms, are 2.78 for Sr, 5.55 for Pu and −2.08 for O. A line's dipole needn't follow from the mean Born charges, since their principal values run from 2.22 to 3.83 for Sr, from 4.37 to 7.27 for Pu and from −3.56 to −0.83 for O.", "The remaining notes are on the crystal's structure and ground state.", "The crystal's relaxation began in space group R-3m with 6 atoms in the primitive cell, and didn't keep that symmetry.", "The crystal lies 68 meV per atom above another structure of this formula, one built by analogy with a form of BaNpO₄, in space group Pbcm.", "The ground state's moments on plutonium are the spins alone, without the orbital moments that spin–orbit coupling brings. The real moments on plutonium, and their order, may be quite different, or they may vanish.", "The magnetic order is undecided, since the lowest states are too close to rank with confidence."]}, "run_times": {"this_property": ["r²SCAN finite-difference Γ-point phonons with their ground state (6 atoms, 500 k-points, spin-polarised): 4.1 min on 16 vCPUs (AMD EPYC).", "r²SCAN single point with Berry-phase polarisation, 13 runs (6 atoms, 10×10×10 k-mesh, spin-polarised): 44 s to 1.7 min each on 16 vCPUs (AMD EPYC), summing to 14 min.", "HSE06 single point (6 atoms, 98 k-points, spin-polarised): 3.0 min on 16 vCPUs (AMD EPYC).", "HSE06 DFPT permittivity and Born charges with their ground state (6 atoms, 98 k-points, spin-polarised): 12 min on 16 vCPUs (AMD EPYC).", "Together these used 9.0 vCPU-hours."]}}